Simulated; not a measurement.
{"reaction": "BCl2(NCO) → BCl2 + NCO", "what": "Loss of NCO from dichloro(isocyanato)borane as a radical, in the gas", "ligands": {"NCO": "isocyanato"}, "about": "Each species is calculated as one uncharged molecule in vacuum, in its lowest form found, whatever its form in a real solid, liquid or vapour. Molecules are chosen to fill series, and some have never been made.", "series": ["Loss of NCO from MCl2(NCO) as a radical, in the gas", "Loss of X from BCl2X as a radical, in the gas", "Loss of NCO from B(NCO)Z2 as a radical, in the gas"], "method": {"program": "The DFT code, in Gaussian basis sets, with all electrons and scalar relativity (X2C).", "structures": "Shapes, conformers and spins were searched with the learned potential OrbMol-v2. The lowest few of each spin were then relaxed in PBE0-D3(BJ), which also gave the harmonic vibrations. That used x2c-TZVPPall on C and H, and the energies' basis on other atoms.", "energies": "Single points on those structures, each with a search for lower electronic states, in x2c-TZVPPall (quadruple zeta from K on) with added diffuse functions, and with no counterpoise correction. Open shells are unrestricted, and so is a singlet where that lowers it. Each species has the spin that is lowest in ωB97M-V, which is the main method. ωB97M(2) is a double hybrid.", "CCSD(T)": "On restricted Hartree–Fock orbitals, in x2c-TZVPPall, plus MP2's change on going to x2c-QZVPPall with added diffuse functions. Hf to Hg instead have cc-pwCVTZ-PP and cc-pwCVQZ-PP, with core potentials. The valence is correlated, with any shells just under it, and the rest is frozen. It isn't extrapolated to a complete basis.", "thermal_terms": "An ideal gas at 1 bar, of rigid rotors with PBE0-D3(BJ)'s unscaled harmonic vibrations. The entropy of modes under about 100 cm⁻¹ is damped by Grimme's formula. Only one conformer counts, so entropies and free energies of floppy molecules are rough. All the methods share these terms, and the spin–orbit shift.", "charges_and_bond_orders": "Intrinsic charges and spin populations come from the DFT code's own form of intrinsic atomic orbitals, and bond orders are Wiberg–Mayer indices in similar orbitals.", "spin_orbit_coupling": "Only degenerate radicals' first-order lowering is counted, from their PBE0 orbitals, or for a free atom from the DFT code's built-in PBE atom."}, "check_against_measurements": "This reaction counts as unchecked, as the check had too few cases like it. On 36 measured main-group bond enthalpies (nearly all to H, halogens or alkyls, and none of them to Ga or In), ωB97M-V is off by a mean of 10 kJ/mol (3.1%), and passes the marks that were set beforehand.", "check_of_the_search": "Of 139 random reactions that were searched again, with 2.5 times the effort and other random starts, 0 of 263 species and 2 of 32 saddles came out over 4 kJ/mol lower. The largest fall in a barrier was 41 kJ/mol (13%). The reaction enthalpies moved by a mean of 0.1 kJ/mol (0.04%). That leaves out 1 whose repeat hadn't ended.", "products_less_reactants": {"enthalpy_at_298_K_kJ_per_mol": {"ωB97M-V": 558.2, "PBE0-D3(BJ)": 546.7, "r²SCAN-D4": 530.1, "ωB97M(2)": 558.6, "CCSD(T)": 546.5}, "agreement": "The 5 values agree on its sign. They span 28 kJ/mol, or 5% of ωB97M-V's.", "its_parts_kJ_per_mol": {"ωB97M-V electronic energy": 571.1, "spin–orbit shift": -0.5, "PBE0-D3(BJ) zero-point energy": -15.5, "heating to 298 K": 3.1}, "PBE0-D3(BJ)_entropy_at_298_K_J_per_mol_K": 163, "ωB97M-V_Gibbs_energy_at_1_bar_kJ_per_mol": {"298 K": 510, "500 K": 475, "700 K": 441}, "D3(BJ)_dispersion's_part_of_PBE0's_value_kJ_per_mol": 6.1}, "the_broken_bond_in_PBE0-D3(BJ)": {"ligand": "NCO", "distances_Å": {"B–N": 1.405}, "bond_order": 1.1, "relaxed_force_constant_N_per_m": 537, "ligand's_intrinsic_charge_e": -0.15, "ligand's_Bader_charge_e": -0.78, "electronic_energy_to_part_the_unrelaxed_fragments_kJ_per_mol": 566, "their_relaxation_afterwards_kJ_per_mol": {"the rest": -4, "the ligand": -4}}, "ceilings_on_the_rate": {"method": "A rough ceiling, as no path was searched: the equilibrium constant, times the rate at which the two products would rejoin if every collision of hard spheres 5 Å across did so, and at most kT/h. A barrier to rejoining, a change of spin or the need to line up makes the real rate lower, perhaps by powers of ten. It's the forward rate alone, in the high-pressure limit, so a small molecule at a reactor's pressure can be far slower, and a surface far faster. The rates aren't checked against measurements, and an error of 10 kJ/mol changes one 8-fold at 300 °C. The methods share their entropies, whose error can be tenfold too, and isn't in the spread.", "200 °C": {"log10_of_the_rate_per_s": {"ωB97M-V": -43.1, "PBE0-D3(BJ)": -41.8, "r²SCAN-D4": -40.0, "ωB97M(2)": -43.1, "CCSD(T)": -41.8}, "spread_across_methods_in_powers_of_ten": 3.1, "in_ωB97M-V": {"set_by": "the products' parting", "ΔH_kJ_per_mol": 558, "log10_of_the_prefactor_of_exp(−ΔH/RT)_per_s": 18.5}}, "300 °C": {"log10_of_the_rate_per_s": {"ωB97M-V": -32.3, "PBE0-D3(BJ)": -31.3, "r²SCAN-D4": -29.8, "ωB97M(2)": -32.4, "CCSD(T)": -31.3}, "spread_across_methods_in_powers_of_ten": 2.6, "in_ωB97M-V": {"set_by": "the products' parting", "ΔH_kJ_per_mol": 557, "log10_of_the_prefactor_of_exp(−ΔH/RT)_per_s": 18.4}}, "400 °C": {"log10_of_the_rate_per_s": {"ωB97M-V": -24.8, "PBE0-D3(BJ)": -23.9, "r²SCAN-D4": -22.6, "ωB97M(2)": -24.8, "CCSD(T)": -23.9}, "spread_across_methods_in_powers_of_ten": 2.2, "in_ωB97M-V": {"set_by": "the products' parting", "ΔH_kJ_per_mol": 556, "log10_of_the_prefactor_of_exp(−ΔH/RT)_per_s": 18.4}}}, "species": [{"species": "BCl2(NCO)", "name": "dichloro(isocyanato)borane", "formula": "CBCl2NO", "spin": "singlet", "starts_relaxed": {"by the learned potential": 24, "by DFT, until clearly higher": 3}, "in_PBE0-D3(BJ)": {"bonds_to_the_centre": [{"ligand": "Cl", "count": 2, "distances_Å": {"B–Cl": 1.743}, "bond_order": 1.19, "relaxed_force_constant_N_per_m": 360, "ligand's_intrinsic_charge_e": -0.06}, {"ligand": "NCO", "count": 1, "distances_Å": {"B–N": 1.405}, "bond_order": 1.1, "relaxed_force_constant_N_per_m": 537, "ligand's_intrinsic_charge_e": -0.15}], "angles_degrees": {"Cl–B–Cl": [119], "Cl–B–N": [119, 121]}, "centre's_charge_e": {"intrinsic": 0.29, "Bader": 2.17}, "dipole_moment_D": 0.1, "highest_filled_level_eV": -9.1, "orbital_gap_eV": 7.19, "zero_point_energy_kJ_per_mol": 54.2, "entropy_at_298_K_J_per_mol_K": 339, "strongest_harmonic_infrared_bands_[cm⁻¹,km/mol]": [[647, 48], [968, 419], [1066, 334], [1601, 257], [2405, 1708]], "atoms_Å": "B 0.000 0.000 0.000; Cl 0.738 -1.536 -0.366; Cl 0.890 1.475 -0.309; O -3.132 1.273 1.344; C -2.210 0.704 0.940; N -1.298 0.033 0.537"}}, {"species": "BCl2", "name": "boron dichloride", "formula": "BCl2", "spin": "doublet", "⟨S²⟩_in_ωB97M-V": 0.752, "starts_relaxed": {"by the learned potential": 8, "by DFT, until clearly higher": 3}, "in_PBE0-D3(BJ)": {"bonds_to_the_centre": [{"ligand": "Cl", "count": 2, "distances_Å": {"B–Cl": 1.719}, "bond_order": 1.35, "relaxed_force_constant_N_per_m": 373, "ligand's_intrinsic_charge_e": -0.01}], "angles_degrees": {"Cl–B–Cl": [125]}, "centre's_charge_e": {"intrinsic": 0.02, "Bader": 1.42}, "centre's_intrinsic_spin_population": 0.88, "dipole_moment_D": 0.28, "highest_filled_level_eV": -6.45, "orbital_gap_eV": 4.4, "zero_point_energy_kJ_per_mol": 11.9, "entropy_at_298_K_J_per_mol_K": 270, "strongest_harmonic_infrared_bands_[cm⁻¹,km/mol]": [[282, 1], [703, 19], [1008, 388]], "atoms_Å": "B 0.000 0.000 0.000; Cl -1.614 -0.338 0.486; Cl 0.955 -0.980 -1.041"}}, {"species": "NCO", "name": "the neutral radical of the isocyanato ligand", "formula": "CNO", "smiles": "[N]=C=O", "spin": "doublet", "⟨S²⟩_in_ωB97M-V": 0.764}], "run_times": ["search over shapes, conformers and spins, with the learned potential OrbMol-v2, 3 runs (3 to 6 atoms): 9 to 19 s each on 4 vCPUs (AMD EPYC, Intel Xeon).", "PBE0-D3(BJ) relaxations and vibrations, in the DFT code, 3 runs (3 to 6 atoms): 58 to 135 s each on 4 vCPUs (AMD EPYC, Intel Xeon).", "single points in four functionals, with PBE0's charges and bond orders, in the DFT code, 3 runs (3 to 6 atoms): 13 to 34 s each on 4 vCPUs (AMD EPYC).", "CCSD(T) in a triple-zeta basis, and MP2 in a quadruple-zeta one, in the DFT code (6 atoms): 23 s on 8 vCPUs (AMD EPYC).", "CCSD(T) in a triple-zeta basis, and MP2 in a quadruple-zeta one, in the DFT code, 2 runs (3 atoms): 8 to 20 s each on 4 vCPUs (AMD EPYC).", "PBE0-D3(BJ) single points of the two unrelaxed fragments, in the DFT code (3 atoms): 7 s on 4 vCPUs (AMD EPYC)."]}